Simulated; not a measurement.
{"formula": "Ba2CaCu2ZnO6", "space_group": "P4/mmm", "property": "electronic permittivity and Born charges", "method": {"name": "HSE06 perturbation theory, with the ions held, on the structure from r²SCAN, in its magnetic order", "program": "dft", "known_error": "In our tests of HSE06 on 15 magnetic insulators, beside four in which it gave no value or didn't finish, the electronic permittivity was typically 6% from the measured one, and no crystal's mean error was much over 10%, except in two compounds of Eu, whose values were 20 and 51% too high."}, "notes": ["The indices and the reflectance, at normal incidence, hold well below the gap and above the vibrations, and the polarisability is by Clausius and Mossotti's relation. A single permittivity is a mean over directions, and the single index and the reflectance follow from the mean electronic permittivity. The principal indices are listed lowest first, and the birefringence is their spread.", "Tensors have x along a and y in the plane of a and b, and a Born tensor is that of the atom at its site's listed position, with a row for each direction of the field. An element's sites are numbered in the structure's order.", "The structure's stability wasn't tested in HSE06.", "The remaining notes are on the crystal's structure and ground state.", "r²SCAN can choose the wrong magnetic order, or give one to a crystal that really has none."], "caution": "Some of these results are doubtful; see the notes after them.", "structure": {"cell": {"a": 3.861, "c": 12.456}, "sites": [["Ba", "2g", 0, 0, 0.2785], ["Ca", "1a", 0, 0, 0], ["Cu", "2h", 0.5, 0.5, 0.1201], ["Zn", "1d", 0.5, 0.5, 0.5], ["O", "2h", 0.5, 0.5, 0.3599], ["O", "4i", 0, 0.5, 0.1251]], "relaxed_in": "r²SCAN", "starting_structure": "a calculated one from the Alexandria database"}, "values": {"electronic_permittivity": 4.21, "refractive_index": 2.05, "principal_refractive_indices": [1.959, 2.097, 2.097], "birefringence": 0.138, "reflectance_below_the_gap": 0.119, "electronic_polarisability_Å3_per_formula_unit": 22.9, "electronic_permittivity_tensor": [[4.4, 0, 0], [0, 4.4, 0], [0, 0, 3.84]], "born_charges_e": [{"site": "Ba", "mean": 2.65, "tensor": [[2.66, 0, 0], [0, 2.66, 0], [0, 0, 2.63]]}, {"site": "Ca", "mean": 2.43, "tensor": [[2.31, 0, 0], [0, 2.31, 0], [0, 0, 2.66]]}, {"site": "Cu", "mean": 1.92, "tensor": [[2.56, 0, 0], [0, 2.56, 0], [0, 0, 0.65]]}, {"site": "Zn", "mean": 1.13, "tensor": [[0.47, 0, 0], [0, 0.47, 0], [0, 0, 2.44]]}, {"site": "O1", "mean": -1.9, "tensor": [[-1.66, 0, 0], [0, -1.66, 0], [0, 0, -2.38]]}, {"site": "O2", "mean": -2.22, "tensor": [[-2.99, 0, 0], [0, -1.96, 0], [0, 0, -1.72]]}]}, "ground_state": {"method": "r²SCAN", "program": "dft", "energy_above_hull_meV_per_atom": 59, "magnetic_order": "antiferromagnetic"}, "notes_on_the_results": {"notes": ["Where the gap without exact exchange is narrow or closed, as it is here, HSE06's electronic permittivity can be far off.", "The remaining notes are on the crystal's structure and ground state.", "Without a U, the gap in r²SCAN of a compound with moments on an open d shell can be several times too narrow."]}, "run_times": {"this_property": ["HSE06 single point (24 atoms, 32 k-points, spin-polarised): 53 s on 16 vCPUs (Intel Xeon).", "HSE06 DFPT permittivity and Born charges with their ground state (24 atoms, 32 k-points, further k-points of its own for the field's response, spin-polarised): 12 min on 32 vCPUs (Intel Xeon).", "Together these used 6.5 vCPU-hours."]}}